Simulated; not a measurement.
{"guest": "S", "face": "CoSi(100)", "about": "S on the face and between the atoms under it. That bears on whether it gathers at the face of a growing film of CoSi, or is buried in it. The face was cut from the crystal with a = 4.42 Å, with Co and Si outermost. In r²SCAN+rVV10 a thinner clean slab has a lower magnetic state, which isn't used.", "coverage": "1 S atom in the cell, or 1.3 on each nm²", "method": "Plane-wave PAW DFT in VASP 6.6.1, with its usual datasets at 450 eV. rev-vdW-DF2 made the structures, from the proposals of the learned potential PET-MAD. RPBE, BEEF-vdW and r²SCAN+rVV10 are single points on those, with all lengths scaled to each one's own lattice. The face is an ideal one, in a small cell with no other defect, and energies are electronic unless they say otherwise. The slab is Co40Si40, 9.7 Å thick with its lowest 24 atoms held, in a cell of 0.78 nm² by 23.3 Å. Its k-mesh is 3×3 for structures and 4×4 shifted for energies, which are extrapolated from a Gaussian smearing of 0.2 eV, and have a dipole correction. The slab's runs have no spin, and each state was tested for a magnet from one start in rev-vdW-DF2. Against rev-vdW-DF2's, lengths are +0.9% in RPBE, +0.3% in BEEF-vdW, -0.9% in r²SCAN+rVV10. A depth is measured from the surface that a ball of radius 4 Å traces as it rolls over the film's nuclei. An atom is on the face where that is negative, shallow down to 2.15 Å, and deep from there to 4.3 Å.", "search": "PET-MAD relaxed 224 starts of the atom, on the face and under it, and found 15 minima that leave the other atoms on their sites. DFT relaxed the lowest few of each zone, and also started in up to three shallow holes where PET-MAD has no minimum. A zone's state is the lowest that ended there. Any structure in which whole planes of the film had slid was set aside, even if lower, since these values are for the unfaulted film.", "known_errors": ["Our check against measurements, mostly quoted ones, had only lone atoms in pure metals, with no halogen and only two on a lattice site. It added the interstitials' zero-point energies. For the deepest H's energy against the enthalpy of solution in the bulk, in 14 cases (H), rev-vdW-DF2 was off by a mean 0.11 eV (24% of their mean size), and by 21% in the changes between them, which met our mark. The first figure is 42% in RPBE, 52% in BEEF-vdW and 23% in r²SCAN+rVV10. For the face's state against the deepest, beside the enthalpy of segregation, in 15 cases (C, S, Si and H), rev-vdW-DF2 was off by a mean 0.29 eV (23% of their mean size), and by 56% in the changes between them, which missed our mark. The first figure is 25% in RPBE, 25% in BEEF-vdW and 30% in r²SCAN+rVV10. Those on a lattice site were off by 0.70 eV (50%) and 0.75 eV (79%), against measurements that we had marked beforehand as weak.", "In random samples, the differences between a case's states and tops moved by a mean 0.01 eV (1% of their mean size) and at most 0.10 eV, in 174 cases, with two more k-points each way in rev-vdW-DF2. Lone atoms' formation energies then moved by a mean 0.01 eV (1% of their mean size) and at most 0.14 eV, in 171 cases. The Bader charges' grid wasn't tested.", "Our DFT code, a second code with its own datasets, differed on the energies between states and tops by a mean 0.02 eV (1% of their mean size) and at most 0.14 eV, in 122 cases, and in r²SCAN+rVV10 by a mean 0.02 eV (1% of their mean size) and at most 0.15 eV, in 122 cases. It didn't repeat the formation energies.", "On lattice sites, a larger slab moved those differences in rev-vdW-DF2 by a mean 0.11 eV (13% of their mean size) and at most 0.53 eV, in 18 cases, and the formation energies by a mean 0.09 eV (5% of their mean size) and at most 0.59 eV, in 20 cases.", "Between the atoms, a larger slab moved those differences in rev-vdW-DF2 by a mean 0.08 eV (4% of their mean size) and at most 0.37 eV, in 9 cases, and the formation energies by a mean 0.05 eV (4% of their mean size) and at most 0.20 eV, in 9 cases.", "With three times the starts, on the same potential, 1 of 119 states and 1 of 15 tops were new or over 0.05 eV lower."], "states": {"on the face": {"formation_energy_eV": {"from": "H2S less H2, in the gas", "rev-vdW-DF2": -1.47, "RPBE": -0.97, "BEEF-vdW": -1.28, "r²SCAN+rVV10": -1.48, "range": "0.51 eV, 39% of their mean size", "signs": "agree"}, "in_rev-vdW-DF2": {"depth_Å": -1.92, "height_over_the_clean_face's_outermost_atoms_Å": 1.38, "nearest_neighbours_Å": {"Si": [2.15], "Co": [2.18, 2.4]}, "bader_charge_e": -0.81, "largest_move_of_a_film_atom_Å": 0.24, "strain_energy_of_the_film_without_its_guests_on_the_structures_mesh_eV": 0.3, "wavenumbers_cm-1": "146 234 355", "it_and_its_neighbours_Å": "S 0.00 0.00 1.38; Si 1.45 -0.80 0.01; Co 0.43 1.60 -0.04; Co -0.86 -0.65 -0.76"}}, "shallow": "No minimum was found that leaves the other atoms on their sites. DFT's starts there ended 4 with one of the film's atoms moved by over 1.5 Å. The lowest structure at that depth, with one of the film's atoms moved by over 1.5 Å, lies +2.58 eV from the state on the face, in rev-vdW-DF2 on the structures' mesh.", "deep": "No minimum was found that leaves the other atoms on their sites. DFT's starts there ended 5 with one of the film's atoms moved by over 1.5 Å. The lowest structure at that depth, with one of the film's atoms moved by over 1.5 Å, lies +2.97 eV from the state on the face, in rev-vdW-DF2 on the structures' mesh."}, "doubts": ["Some of these results are doubtful; see the notes after them."], "notes_on_the_results": {"doubts": ["The clean slab may be a magnet, as its test with spin gave no usable energy."]}, "run_times": ["rev-vdW-DF2 single points on a crystal at several volumes in VASP (8 atoms): 525 s on 16 vCPUs (AMD EPYC).", "RPBE single points on a crystal at several volumes in VASP (8 atoms): 93 s on 16 vCPUs (AMD EPYC).", "BEEF-vdW single points on a crystal at several volumes in VASP (8 atoms): 598 s on 16 vCPUs (AMD EPYC).", "r²SCAN+rVV10 single points on a crystal at several volumes in VASP (8 atoms): 354 s on 16 vCPUs (AMD EPYC).", "a search with the learned potential PET-MAD, 3 runs (80 to 81 atoms): 67 to 527 s each on 16 vCPUs (AMD EPYC, Intel Xeon).", "rev-vdW-DF2 relaxation of a slab in VASP, with the learned potential PET-MAD choosing the steps, 14 runs (80 to 81 atoms): 859 to 7,530 s each on 16 vCPUs (AMD EPYC, Intel Xeon).", "rev-vdW-DF2 single point on a slab in VASP, with Bader's charges by critic2, 2 runs (80 to 81 atoms): 688 to 793 s each on 16 vCPUs (AMD EPYC).", "RPBE, BEEF-vdW and r²SCAN+rVV10 single points on a slab in VASP, 2 runs (80 to 81 atoms): 2,099 to 3,941 s each on 16 vCPUs (AMD EPYC).", "rev-vdW-DF2 test for spin in VASP (80 atoms): 7,568 s on 16 vCPUs (AMD EPYC).", "rev-vdW-DF2 test for spin, force constants of a guest, and single point without it in VASP (81 atoms): 11,870 s on 16 vCPUs (Intel Xeon).", "rev-vdW-DF2 relaxation of a molecule, and its single points in four functionals, in VASP, 2 runs (2 to 3 atoms): 132 to 206 s each on 16 vCPUs (AMD EPYC)."]}